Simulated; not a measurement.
{"formula": "Sr2AlSiP", "space_group": "P2_1/m", "property": "Seebeck coefficient against doping and temperature", "of": {"carriers": "electrons"}, "method": {"name": "Boltzmann equation at a constant relaxation time, on HSE06's bands with spin–orbit coupling, as our own script fitted them to its levels and r²SCAN's", "program": "The DFT code and BoltzTraP2 26.3.1", "known_error": "In our tests on 16 doped crystals with gaps under 1 eV in r²SCAN, it missed 66 measured coefficients by 20 μV/K in the median, and nine in ten by under 70. Our checks add no k-points between the lines that a note describes, so a value can occasionally be off by several times what they show, above all where many bands cross near an edge, as in a supercell."}, "notes": ["Each mass is that of one parabolic band with as many electrons and the same conductivity or Seebeck coefficient. Those are of the electrons alone, and count the undoped crystal's own among them.", "The values without an axis are for grains of all orientations side by side. In so low a symmetry the axes are the conductivity's principal ones, which are found anew at each doping and temperature.", "While one sign of carrier conducts, the coefficient depends on how the relaxation time changes with energy, and not on its length. The second set of values has scattering in proportion to the density of states, which in doped crystals missed measurements by more, nearly always falling short, and sometimes had the wrong sign.", "The highest power factor is sought among the dopings of 10¹⁷ to 10²¹ per cm³ that give the coefficient the carriers' own sign, and leave the Fermi level within 0.5 eV of the gap.", "Doping only moves the Fermi level in the static crystal's bands, which is crude at 10²¹ per cm³. Phonon drag and polarons are left out, and whether the crystal can be so doped or so heated isn't calculated."], "caution": "Some of these results are doubtful; see the notes after them.", "structure": {"cell": {"a": 7.519, "b": 4.224, "c": 9.289, "beta": 107.19}, "sites": [["Sr", "2e", 0.1755, 0.25, 0.401], ["Sr", "2e", 0.2292, 0.25, 0.9617], ["Al", "2e", 0.507, 0.25, 0.7311], ["Si", "2e", 0.6772, 0.25, 0.3025], ["P", "2e", 0.8231, 0.25, 0.8237]], "relaxed_in": "r²SCAN+rVV10", "starting_structure": "a calculated one from the Alexandria database"}, "values": {"net_doping_per_cm3": [1e+18, 1e+19, 1e+20, 1e+21], "seebeck_coefficient_microvolt_per_K": {"300 K": [-543, -346, -163, -42], "600 K": [-622, -433, -240, -77], "900 K": [-109, -450, -284, -105]}, "seebeck_coefficient_with_scattering_by_density_of_states_microvolt_per_K": {"300 K": [-493, -296, -120, -6], "600 K": [-545, -382, -191, -43], "900 K": [242, -334, -238, -77]}, "seebeck_coefficient_by_axis_microvolt_per_K": {"best conducting": {"300 K": [-549, -353, -170, -54], "600 K": [-630, -446, -254, -94], "900 K": [-4, -454, -302, -123]}, "second": {"300 K": [-539, -342, -156, -20], "600 K": [-613, -417, -222, -42], "900 K": [-415, -446, -256, -65]}, "third": {"300 K": [-530, -333, -151, -36], "600 K": [-612, -422, -230, -64], "900 K": [-156, -439, -272, -90]}}, "conductivity_over_relaxation_time_1e18_per_ohm_m_s": {"300 K": [0.058, 0.58, 5.5, 40], "600 K": [0.05, 0.49, 4.8, 36], "900 K": [0.14, 0.44, 4.1, 33]}, "conductivity_over_relaxation_time_by_axis_1e18_per_ohm_m_s": {"best conducting": {"300 K": [0.086, 0.85, 8.3, 71], "600 K": [0.08, 0.79, 7.7, 68], "900 K": [0.28, 0.77, 7.2, 65]}, "second": {"300 K": [0.067, 0.67, 6.3, 36], "600 K": [0.054, 0.53, 5.0, 30], "900 K": [0.09, 0.42, 4.0, 25]}, "third": {"300 K": [0.021, 0.21, 1.8, 12], "600 K": [0.016, 0.16, 1.5, 11], "900 K": [0.041, 0.14, 1.3, 9.3]}}, "undoped_seebeck_coefficient_microvolt_per_K": {"600 K": 139, "900 K": 90}, "undoped_seebeck_coefficient_with_scattering_by_density_of_states_microvolt_per_K": {"600 K": 508, "900 K": 339}, "undoped_seebeck_coefficient_by_axis_microvolt_per_K": {"best conducting": {"600 K": 297, "900 K": 187}, "second": {"600 K": -362, "900 K": -243}, "third": {"600 K": -50, "900 K": -47}}, "undoped_conductivity_over_relaxation_time_1e18_per_ohm_m_s": {"600 K": 0.0075, "900 K": 0.14}, "undoped_conductivity_over_relaxation_time_by_axis_1e18_per_ohm_m_s": {"best conducting": {"600 K": 0.016, "900 K": 0.3}, "second": {"600 K": 0.0043, "900 K": 0.073}, "third": {"600 K": 0.0022, "900 K": 0.039}}, "undoped_carriers_of_each_sign_per_cm3": {"600 K": 5.8e+16, "900 K": 1.3e+18}, "fermi_level_above_the_conduction_band_bottom_eV": {"300 K": [-0.1, -0.04, 0.04, 0.21], "600 K": [-0.26, -0.14, -0.01, 0.19], "900 K": [-0.39, -0.26, -0.07, 0.17]}, "conductivity_mass_in_electron_masses": {"300 K": [0.49, 0.49, 0.51, 0.71], "600 K": [0.57, 0.57, 0.59, 0.78], "900 K": [0.66, 0.66, 0.68, 0.85]}, "seebeck_mass_in_electron_masses": {"300 K": [1.5, 1.5, 1.5, 1.4], "600 K": [1.5, 1.5, 1.4, 1.3], "900 K": [1.4, 1.4, 1.4, 1.3]}, "highest_power_factor_over_relaxation_time_1e10_W_per_m_K2_s": {"300 K": 15, "600 K": 32, "900 K": 45}, "doping_at_that_power_factor_per_cm3": {"300 K": 1e+20, "600 K": 3e+20, "900 K": 4e+20}, "seebeck_coefficient_at_that_power_factor_microvolt_per_K": {"300 K": -149, "600 K": -162, "900 K": -173}, "gap_of_these_bands_eV": 0.73}, "ground_state": {"method": "r²SCAN+rVV10", "program": "dft", "energy_above_hull_meV_per_atom": 78, "magnetic_order": "none"}, "notes_on_the_results": {"notes": ["The bands are r²SCAN's, corrected by a fit to HSE06's own levels at 45 k-points. Near the edges the fit misses a point that is left out of it by about 3 meV, on average.", "The bands have a gap of 0.73 eV, against a gap of 0.45 eV in r²SCAN with spin–orbit coupling.", "Within 0.3 eV of their bottom, the conduction bands have minima at a point near k = (0.33, 0.46, −0.27) (4 valleys) and at a point near k = (0.35, 0.5, −0.35) (2 valleys, 0.03 eV higher). Here k is in the reciprocal axes of the conventional cell. Valleys with a barrier of under 15 meV between them count as one. Where two bands cross, the interpolation can make the crossing look like a valley.", "The sums count the calculated bands' states within 1.2 eV of the band edges, with BoltzTraP2's limit on the Fermi function's argument (fd._FD_XMAX) set to 60. For the second set, our script finds the mean squared velocity at each energy in bins of 0.005 meV, on up to eight randomly shifted k-meshes.", "BoltzTraP2 interpolated the bands from 1,529 k-points that symmetry leaves distinct, and misses further points near the edges by about 2 meV. The crystal's lattice planes lie up to 8.9 Å apart, so each k-point near a band edge was put on a line of 12 across the zone, at right angles to those planes. As a check, the sums were repeated with lines of half as many, and with a Fourier series that is smoother from one line to the next, each time with other random shifts. That changes the given tables of Seebeck coefficients and conductivities by 5% or less, with a coefficient's size taken as at least 86 μV/K and at most 500.", "The undoped crystal's own electrons and holes change the coefficient by 10 μV/K or more up to 10¹⁹ per cm³ at 900 K, and the second set's often at heavier doping and lower temperature too. Those values hang on the gap, and on giving electrons and holes the same relaxation time.", "The undoped values hang on the gap, and the coefficient above all on the assumption that electrons and holes have the same relaxation time. At 600 K they hold only for a perfect crystal, since a real one's defects can outnumber so few carriers. At 300 K so few carriers cross the gap that they aren't given.", "The remaining notes are on the crystal's structure and ground state.", "In r²SCAN+rVV10, a gap as narrow as this crystal's is often half the real one, or less."]}, "run_times": {"this_property": ["r²SCAN single point, 2 runs (10 atoms): 7 s (36 k-points) and 14 s (144 k-points) on 4 vCPUs (AMD EPYC).", "r²SCAN single point with band energies (10 atoms, 84 k-points, bands at 142 k-points): 9 s on 16 vCPUs (AMD EPYC).", "r²SCAN single point with band energies, 3 runs (10 atoms, 84 k-points): from 13 s (bands at 15 k-points) to 14 s (bands at 30 k-points) on 4 vCPUs (AMD EPYC), summing to 41 s.", "r²SCAN+SOC single point with band energies, 7 runs (10 atoms, 72 k-points): from 11 s (bands at 12 k-points) to 62 s (bands at 186 k-points) on 16 vCPUs, summing to 3.6 min.", "Gaussian-process model of a hybrid's correction to the bands, 3 runs: 3 to 4 s each on 4 vCPUs (Intel Xeon), summing to 10 s.", "HSE06+SOC single point with band energies, 2 runs (10 atoms, 30 k-points, light settings): 84 s (bands at 18 k-points) and 4.2 min (bands at 15 k-points) on 16 vCPUs (Intel Xeon).", "r²SCAN+SOC single point with band energies, 5 runs (10 atoms, 72 k-points): from 40 s to 7.4 min (both of those: bands at 199 k-points) on 16 vCPUs (Intel Xeon), summing to 11 min.", "BoltzTraP2, band interpolation and Boltzmann transport, 3 runs (10 atoms, 9 bands): from 28 s (1,529 irreducible k-points) to 43 s (1,243 irreducible k-points) on 4 vCPUs (AMD EPYC), summing to 1.9 min.", "BoltzTraP2, band interpolation and search for valleys (10 atoms, 9 bands, 539 irreducible k-points): 15 s on 4 vCPUs (AMD EPYC).", "Together these used 5.8 vCPU-hours."]}}